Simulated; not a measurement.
{"formula": "Ca2SnIrO6", "space_group": "P2_1/c", "property": "electric field gradients and quadrupole couplings", "method": {"name": "r²SCAN", "program": "dft", "known_error": "These runs use the DFT code's usual PAW data, as the ground state did."}, "notes": ["The gradients are for atoms at rest. Vzz is the tensor's principal value of largest size. A coupling is the size of eQVzz/h, for the isotope's tabulated quadrupole moment Q (Stone, IAEA, INDC(NDS)-0833, 2021). A site's number counts its element's sites in the structure's order.", "Spin–orbit coupling is left out, which can move the gradients at and beside Sn and Ir. In our tests it moved some heavy elements' by next to nothing, and Bi's in Bi₂Se₃ by over half.", "The gradients are those of the magnetic state, whose order, uneven filling of the orbitals or slight distortion can give a site a gradient or an asymmetry that the structure's symmetry forbids. Where it makes a site's atoms differ, the largest is given. An NQR line leaves out the hyperfine field of that order, which would split it.", "The gradient at Ir depends on how its open d shell is filled, which spin–orbit coupling, left out here, can change. In our tests on four salts of Fe with nearly degenerate d orbitals, the splittings were mostly 1.6 to 3 times too large.", "The remaining notes are on the crystal's structure and ground state.", "The magnetic orders were compared without spin–orbit coupling, which is strong on Ir, and can change which is lowest.", "r²SCAN can choose the wrong magnetic order, or give one to a crystal that really has none."], "caution": "Some of these results are doubtful; see the notes after them.", "values": {"sites": {"Ca": {"Vzz_1e21_V_per_m2": -2.61, "asymmetry": 0.01, "isotope": "43Ca", "quadrupole_coupling_size_MHz": 2.57, "highest_NQR_line_MHz": 0.551}, "Sn": {"Vzz_1e21_V_per_m2": -4.01, "asymmetry": 0.81}, "Ir": {"Vzz_1e21_V_per_m2": -28.9, "asymmetry": 0.61, "Vzz_axis": "at 74° to its shortest bond (to O)", "isotope": "191Ir", "quadrupole_coupling_size_MHz": 571, "highest_NQR_line_MHz": 303}, "O1": {"Vzz_1e21_V_per_m2": 10.4, "asymmetry": 0.16, "isotope": "17O", "quadrupole_coupling_size_MHz": 6.45, "highest_NQR_line_MHz": 1.92}, "O2": {"Vzz_1e21_V_per_m2": 10.7, "asymmetry": 0.24, "isotope": "17O", "quadrupole_coupling_size_MHz": 6.61, "highest_NQR_line_MHz": 1.96}, "O3": {"Vzz_1e21_V_per_m2": 11.5, "asymmetry": 0.08, "isotope": "17O", "quadrupole_coupling_size_MHz": 7.1, "highest_NQR_line_MHz": 2.13}}}, "structure": {"cell": {"a": 5.426, "b": 5.683, "c": 9.392, "beta": 124.32}, "sites": [["Ca", "4e", 0.2683, 0.058, 0.7505], ["Sn", "2a", 0, 0, 0], ["Ir", "2d", 0.5, 0, 0.5], ["O", "4e", 0.151, 0.0404, 0.2556], ["O", "4e", 0.2527, 0.6973, 0.0524], ["O", "4e", 0.3595, 0.1982, 0.0538]], "relaxed_in": "r²SCAN", "starting_structure": "a calculated one from the Alexandria database"}, "ground_state": {"method": "r²SCAN", "program": "dft", "energy_above_hull_meV_per_atom": 57, "magnetic_order": "antiferromagnetic"}, "notes_on_the_results": {"notes": ["By Löwdin's projections in the DFT code, Ir's d orbitals hold 7.00 electrons, and dxy + dx²−y² − (dxz + dyz)/2 − dz² is −0.49, with z along the axis of Vzz. These counts move charge from anions to cations, so they compare only between sites with like neighbours, and to about 0.03 electron. A positive imbalance makes Vzz more positive, but uneven p orbitals, which aren't counted, often outweigh it.", "The gradient at Ir is less sure than the known error says.", "Where the asymmetry is near 1, Vzz's sign and axis say little.", "The remaining notes are on the crystal's structure and ground state.", "Without a U, the gap in r²SCAN of a compound with moments on an open d shell can be several times too narrow.", "We don't give the band gap with spin–orbit coupling, which is in doubt."]}, "run_times": {"this_property": ["r²SCAN single point with electric field gradients (40 atoms, 80 k-points, spin-polarised): 40 s on 16 vCPUs (Intel Xeon).", "r²SCAN single point (40 atoms, 80 k-points, spin-polarised): 52 s on 16 vCPUs (AMD EPYC).", "Together these used 25 vCPU-minutes."]}}